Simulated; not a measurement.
{"formula": "Mn2CoRhAs2", "space_group": "Pm", "property": "electric field gradients and quadrupole couplings", "method": {"name": "r²SCAN", "program": "dft", "known_error": "In our tests on 74 crystals, none a known magnet or with a U, 83 quadrupole couplings lay typically 10% from the measured ones, but small ones can be far off, and in four salts with nearly degenerate d orbitals Fe's Mössbauer splittings were mostly 1.6 to 3 times too large."}, "notes": ["The gradients are for atoms at rest. Vzz is the tensor's principal value of largest size. A coupling is the size of eQVzz/h, for the isotope's tabulated quadrupole moment Q (Stone, IAEA, INDC(NDS)-0833, 2021). A site's number counts its element's sites in the structure's order.", "The gradients are those of the magnetic state, whose order, uneven filling of the orbitals or slight distortion can give a site a gradient or an asymmetry that the structure's symmetry forbids. Where it makes a site's atoms differ, the largest is given. An NQR line leaves out the hyperfine field of that order, which would split it.", "The remaining notes are on the crystal's structure and ground state.", "r²SCAN puts the magnetic metals Cr, Fe and Co too low in energy beside many of their compounds, so one that has been made can seem unstable, most of all where that element is among its competing phases.", "r²SCAN can give a metal moments that are too large, or that the real one lacks, and can choose the wrong order.", "r²SCAN's large moments on Mn made several metals' volumes over 5% too large in our tests."], "caution": "Some of these results are doubtful; see the notes after them.", "values": {"sites": {"Mn1": {"Vzz_1e21_V_per_m2": -2.13, "asymmetry": 0.84, "isotope": "55Mn", "quadrupole_coupling_size_MHz": 17.0, "highest_NQR_line_MHz": 4.61}, "Mn2": {"Vzz_1e21_V_per_m2": -3.12, "asymmetry": 0.48, "isotope": "55Mn", "quadrupole_coupling_size_MHz": 24.9, "highest_NQR_line_MHz": 7.18}, "Mn3": {"Vzz_1e21_V_per_m2": 1.15, "asymmetry": 0.34, "isotope": "55Mn", "quadrupole_coupling_size_MHz": 9.18, "highest_NQR_line_MHz": 2.7}, "Mn4": {"Vzz_1e21_V_per_m2": -1.45, "asymmetry": 0.93, "isotope": "55Mn", "quadrupole_coupling_size_MHz": 11.6, "highest_NQR_line_MHz": 3.1}, "Mn5": {"Vzz_1e21_V_per_m2": -2.6, "asymmetry": 0.84, "isotope": "55Mn", "quadrupole_coupling_size_MHz": 20.8, "highest_NQR_line_MHz": 5.64}, "Mn6": {"Vzz_1e21_V_per_m2": -0.87, "asymmetry": 0.87, "isotope": "55Mn", "quadrupole_coupling_size_MHz": 6.94, "highest_NQR_line_MHz": 1.88}, "Co1": {"Vzz_1e21_V_per_m2": -0.78, "asymmetry": 0.89, "isotope": "59Co", "quadrupole_coupling_size_MHz": 7.96, "highest_NQR_line_MHz": 1.56}, "Co2": {"Vzz_1e21_V_per_m2": -0.85, "asymmetry": 0.94, "isotope": "59Co", "quadrupole_coupling_size_MHz": 8.59, "highest_NQR_line_MHz": 1.67}, "Co3": {"Vzz_1e21_V_per_m2": -0.41, "asymmetry": 0.82, "isotope": "59Co", "quadrupole_coupling_size_MHz": 4.17, "highest_NQR_line_MHz": 0.83}, "Rh1": {"Vzz_1e21_V_per_m2": 1.55, "asymmetry": 0.55}, "Rh2": {"Vzz_1e21_V_per_m2": 1.28, "asymmetry": 0.63}, "Rh3": {"Vzz_1e21_V_per_m2": 1.03, "asymmetry": 0.76}, "As1": {"Vzz_1e21_V_per_m2": -3.4, "asymmetry": 0.47, "Vzz_axis": "along b", "isotope": "75As", "quadrupole_coupling_size_MHz": 25.6, "highest_NQR_line_MHz": 13.3}, "As2": {"Vzz_1e21_V_per_m2": -4.83, "asymmetry": 0.26, "Vzz_axis": "along b", "isotope": "75As", "quadrupole_coupling_size_MHz": 36.3, "highest_NQR_line_MHz": 18.4}, "As3": {"Vzz_1e21_V_per_m2": -4.7, "asymmetry": 0.99, "isotope": "75As", "quadrupole_coupling_size_MHz": 35.4, "highest_NQR_line_MHz": 20.4}, "As4": {"Vzz_1e21_V_per_m2": 5.77, "asymmetry": 0.94, "Vzz_axis": "along b", "isotope": "75As", "quadrupole_coupling_size_MHz": 43.4, "highest_NQR_line_MHz": 24.6}, "As5": {"Vzz_1e21_V_per_m2": -5.63, "asymmetry": 0.98, "isotope": "75As", "quadrupole_coupling_size_MHz": 42.3, "highest_NQR_line_MHz": 24.3}, "As6": {"Vzz_1e21_V_per_m2": -4.71, "asymmetry": 0.93, "Vzz_axis": "towards a neighbouring Co", "isotope": "75As", "quadrupole_coupling_size_MHz": 35.4, "highest_NQR_line_MHz": 20.1}}}, "structure": {"cell": {"a": 6.297, "b": 3.664, "c": 11.035, "beta": 90.53}, "sites": [["Mn", "1a", 0, 0, 0], ["Mn", "1a", -0.0116, 0, 0.4071], ["Mn", "1a", 0.0979, 0, 0.6981], ["Mn", "1a", 0.4882, 0, 0.4897], ["Mn", "1a", 0.4928, 0, 0.9096], ["Mn", "1a", 0.6024, 0, 0.2019], ["Co", "1b", 0.3249, 0.5, 0.3304], ["Co", "1b", 0.4296, 0.5, 0.6984], ["Co", "1b", 0.9392, 0.5, 0.2057], ["Rh", "1b", 0.3245, 0.5, 0.0741], ["Rh", "1b", 0.8206, 0.5, 0.8315], ["Rh", "1b", 0.8221, 0.5, 0.5713], ["As", "1a", 0.187, 0, 0.2134], ["As", "1a", 0.6671, 0, 0.6998], ["As", "1b", 0.2031, 0.5, 0.8631], ["As", "1b", 0.2037, 0.5, 0.5298], ["As", "1b", 0.6925, 0.5, 0.3615], ["As", "1b", 0.7074, 0.5, 0.042]], "relaxed_in": "r²SCAN", "starting_structure": "a calculated one from the Materials Project"}, "ground_state": {"method": "r²SCAN", "program": "dft", "energy_above_hull_meV_per_atom": 23, "magnetic_order": "ferrimagnetic"}, "notes_on_the_results": {"notes": ["By Löwdin's projections, As2's p orbital along the axis of Vzz holds 1.29 electrons, and the two across it 1.30 each on average; As4's p orbital along the axis of Vzz holds 1.34 electrons, and the two across it 1.35 each on average; As5's p orbital along the axis of Vzz holds 1.37 electrons, and the two across it 1.33 each on average. These counts move charge from anions to cations, so they compare only between sites with like neighbours, and to about 0.03 electron. In our tests an imbalance of under 0.2 electron followed the gradient poorly.", "At Mn1, Mn2, Mn3, Mn4, Mn5, Mn6, Co1, Co2, Co3, Rh1, Rh2 and Rh3, a coarser mesh of k-points may change the gradient by up to a quarter, or by 0.04 × 10²¹ V/m² where it is small.", "Where the asymmetry is near 1, Vzz's sign and axis say little."]}, "run_times": {"this_property": ["r²SCAN single point with electric field gradients, 2 runs (18 atoms, spin-polarised): 3.3 min (336 k-points) and 9.6 min (672 k-points) on 16 vCPUs.", "r²SCAN single point (18 atoms, 400 k-points, spin-polarised): 7.4 min on 16 vCPUs (Intel Xeon).", "Together these used 5.4 vCPU-hours."]}}